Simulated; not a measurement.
{"formula": "HfPd5Ge", "space_group": "P4/mmm", "property": "relaxed structure and formation energy", "method": {"name": "r²SCAN", "program": "dft", "known_error": "On alloys and other crystals with few anions or none in our tests, it missed measured formation enthalpies by 0.05 eV per atom and volumes by 1.5% on average. Its competing phases and elements may have used one too. Put on one zero, their energies agreed within 0.13 meV per atom in nine of ten, but about one magnetic run in fifty ended in another state."}, "notes": ["A learned potential took the relaxation's first steps, and DFT finished it. No distortion of lower symmetry was looked for, except any that an order of spins or orbitals brings, so the crystal may be unstable against one.", "The values with spin–orbit coupling rest on a further run, with no atom moved. All the others leave it out.", "The hull is built from a list of measured and predicted phases of these elements, in the same method. Most of those were relaxed by a learned potential and then loosely by DFT, which in a few left the potential's cell as it was.", "In our tests the cohesive energies of 22 transition metals missed by 0.4 eV per atom on average, and a compound carries its elements' errors in proportion.", "The states at the Fermi level are averaged over about 0.1 eV.", "A label such as Pd1 counts that element's sites, in the structure's order.", "Our list of phases has no other structure of this formula, so none was compared."], "values": {"formation_energy_eV_per_atom": -0.74, "energy_above_hull_meV_per_atom": 0, "cohesive_energy_eV_per_atom": 5.13, "band_gap_eV": 0.0, "states_at_fermi_level_per_eV_per_atom": 0.2, "unenhanced_sommerfeld_coefficient_mJ_per_K2_per_mol_of_atoms": 0.46, "density_g_per_cm3": 11.61, "volume_Å3_per_atom": 16.01, "magnetic_order": "none", "formation_energy_with_spin_orbit_eV_per_atom": -0.738, "band_gap_with_spin_orbit_eV": 0.0, "states_at_fermi_level_with_spin_orbit_per_eV_per_atom": 0.19, "dimensions_of_bonding": 3, "is_polar": false, "nearest_neighbours_Å": {"Pd–Ge": 2.52, "Hf–Pd": 2.81, "Pd–Pd": 2.81}, "neighbours": {"Hf": "12 Pd (8 at 2.81 and 4 at 2.84 Å) [cuboctahedron]", "Pd1": "8 Pd at 2.81 Å and 4 Hf at 2.84 Å [cuboctahedron]", "Pd2": "2 Ge at 2.52 Å (106° apart), 2 Hf at 2.81 Å and 7 Pd (2 at 2.81, 4 at 2.84 and 1 at 3.04 Å)", "Ge": "8 Pd at 2.52 Å [cube]"}, "lowest_mixture_of_other_formulas": [{"formula": "HfPd3", "space_group": "P6_3/mmc", "share_of_atoms": 0.571, "formation_energy_eV_per_atom": -0.881, "structure_is_from": "the Materials Project"}, {"formula": "Pd2Ge", "space_group": "P-62m", "share_of_atoms": 0.429, "formation_energy_eV_per_atom": -0.522, "structure_is_from": "the Materials Project"}], "energy_above_that_mixture_meV_per_atom": -13}, "structure": {"cell": {"a": 4.011, "c": 6.963}, "sites": [["Hf", "1a", 0, 0, 0], ["Pd", "1c", 0.5, 0.5, 0], ["Pd", "4i", 0, 0.5, 0.282], ["Ge", "1d", 0.5, 0.5, 0.5]], "relaxed_in": "r²SCAN", "before_relaxation": {"source": "a calculated one from the Alexandria database", "space_group": "P4/mmm", "cell": {"a": 4.046, "c": 7.006}, "sites": [["Hf", "1a", 0, 0, 0], ["Pd", "1c", 0.5, 0.5, 0], ["Pd", "4i", 0, 0.5, 0.2818], ["Ge", "1d", 0.5, 0.5, 0.5]]}}, "notes_on_the_results": {"notes": ["The formation energy is relative to hcp Hf, fcc Pd (ferromagnetic in r²SCAN, unlike the real metal; the moments lower it by about 10 meV per atom) and diamond Ge.", "The relaxed crystal is itself among the listed phases, one from Alexandria.", "No lower state came from starting with parallel spins.", "Its electrons could fill whole bands, but these overlap the next by at least 1.66 eV."]}, "run_times": {"relaxation_and_ground_state": ["The learned potential PET-MAD, first guess at the structure, which DFT may not use (7 atoms): 11 s on 4 vCPUs (AMD EPYC).", "r²SCAN single point, 5 runs (7 atoms): from 6 s (72 k-points, spin-polarised) to 18 s (720 k-points) on 4 vCPUs (AMD EPYC), summing to 58 s.", "r²SCAN relaxation (7 atoms, 384 k-points, 5 steps): 17 s on 4 vCPUs (AMD EPYC).", "r²SCAN single point with band energies (7 atoms, 384 k-points, bands at 193 k-points): 16 s on 4 vCPUs (AMD EPYC).", "r²SCAN single point with density of states (7 atoms, 245 k-points, 1,960-point k-mesh for the density of states): 12 s on 4 vCPUs (AMD EPYC).", "r²SCAN+SOC single point with density of states (7 atoms, 245 k-points, 1,960-point k-mesh for the density of states): 19 s on 16 vCPUs (AMD EPYC).", "Together these used 13 vCPU-minutes."]}}